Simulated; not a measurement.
{"material": "monolayer MoSSe (S side down) on VS₂", "family": "contacts to monolayer semiconductors", "design": {"channel": "S-down-MoSSe", "contact": "VS2", "face": null}, "system": "monolayer MoSSe (S side down) on VS₂", "channel": "MoSSe (S side down)", "contact": "VS₂", "contact_structure": "1T", "contact_face": "(0001)", "method": "One unstrained sheet on a slab of the contact, relaxed in r²SCAN+rVV10 by our DFT code, with 0.1 eV of Gaussian smearing, from a structure that the learned potential PET-MAD had chosen and relaxed. The free sheet's HSE06 band edges, with spin–orbit shifts from r²SCAN in VASP, are placed by the electrostatic potential at the sheet's innermost atoms. The values are the cells' weighted mean.", "check_against_measurements": {"summary": "Against published spectra of 18 monolayers on clean conductors (such as those of Bruix et al.), hole barriers were 0.20 eV off (root mean square, and 0.64 at worst), and the change from one channel to another 0.13 eV off, while three monolayer transistors' electron barriers (Xing et al. and Liu et al.) were 0.16 to 0.63 eV under the calculated ones. The change from one contact to another is much less sure: in those spectra it was 0.23 eV off, no better than predicting no change (0.20), and in devices, mostly of thicker flakes that were calculated as one sheet, it was 0.34 eV off against 0.42, a gain that rests on one laboratory's series, with only 5 of 14 large calculated changes measured at half their size or more. One more measured contact gave no result, as its relaxation didn't settle. A later comparison, with one spectrum each of MoSSe, WSSe, PtTe₂, phosphorene, arsenene and PbI₂ (such as that of Sakano et al.), was worse: their hole barriers were 0.38 eV off (0.73 for phosphorene), and a change of channel 0.41 eV, against 0.73 for predicting none. Beyond those, only the dichalcogenides of Mo and W, PtSe₂, InSe and GaSe were compared. The other properties, the metallic compounds and most of the other contacts weren't.", "properties": {"electron barrier": {"bar": "missed, with an error of 0.23 eV in a change of contact in spectra, against 0.20 for predicting no change, though it met the bar in devices and, over all the spectra, for a change of channel", "least_change_taken_as_resolved": "0.45 eV"}, "hole barrier": {"bar": "missed, with an error of 0.23 eV in a change of contact in spectra, against 0.20 for predicting no change, though it met the bar in devices and, over all the spectra, for a change of channel", "least_change_taken_as_resolved": "0.45 eV"}}, "failed": {"a barrier's change between two contacts, against spectra": "an error in a change of 0.23 eV, against a bar of 0.40 and 0.20 for predicting no change, though it beat that against devices"}}, "limits": "This is an ideal, clean and static contact to an undoped sheet, unlike a metal that is evaporated straight onto one. The free sheet's edges are moved rigidly, which leaves out the contact's screening of the gap and the mixing of their states. Barriers read from transistors can be far lower. Only pure Fe, Co and Ni have spin, and no charge density wave is looked for, though a contact's free top layer can relax into one. The sheet can shift one thin slab's work function by up to about 0.3 eV.", "notes": ["its edges are moved with the potential at its middle, so once carriers enter a band that lies on one side, the barriers can be off by about 0.3 eV"], "definitions": "The electron barrier is the sheet's conduction edge less the Fermi level, and the hole barrier the Fermi level less its valence edge. The spacing is between the two facing planes of atoms. The work of separation parts the two without letting either relax.", "free_sheet": {"structure": "Janus 2H", "lattice_A": [3.237, 3.237], "ionisation_energy_eV": 6.376, "electron_affinity_eV": 4.429}, "values": {"electron_barrier_eV": 1.108, "hole_barrier_eV": 0.839, "work_function_of_slab_underside_eV": 5.686, "vacuum_level_change_on_adding_sheet_eV": -0.881, "rigid_work_of_separation_J_per_m2": 0.343, "spacing_between_outer_planes_A": 3.132}, "cells": [{"contact_thickness": "2 layers", "contact_strains": [0.0167, 0.0167], "area_A2": 9.07, "weight": 0.581, "values": {"electron_barrier_eV": 1.176, "hole_barrier_eV": 0.772, "work_function_of_slab_underside_eV": 5.735, "vacuum_level_change_on_adding_sheet_eV": -0.863, "rigid_work_of_separation_J_per_m2": 0.365, "spacing_between_outer_planes_A": 3.039}, "largest_force_eV_per_A": 0.013, "structure_from_learned_potential": {"cell_A": [[3.237, 0.0, 0.0], [-1.618, 2.803, 0.0], [0.0, 0.0, 29.146]], "symbols": ["Mo", "S", "Se", "S", "V", "S", "S", "V", "S"], "positions_A": [[1.639, -0.904, 20.464], [1.64, 0.965, 18.935], [1.64, 0.965, 22.146], [0.012, 0.054, 15.836], [1.63, 0.987, 14.404], [0.012, 1.922, 12.972], [0.0, 0.0, 9.867], [1.618, 0.934, 8.436], [0.0, 1.869, 7.0]]}, "structure_after_dft": {"cell_A": [[3.237, 0.0, 0.0], [-1.618, 2.803, 0.0], [0.0, 0.0, 29.146]], "symbols": ["Mo", "S", "Se", "S", "V", "S", "S", "V", "S"], "positions_A": [[1.636, -0.897, 20.346], [1.636, 0.971, 18.825], [1.636, 0.972, 22.038], [0.009, 0.023, 15.786], [1.628, 0.958, 14.354], [0.009, 1.891, 12.928], [0.0, 0.0, 10.024], [1.618, 0.934, 8.603], [0.0, 1.869, 7.165]]}}, {"contact_thickness": "2 layers", "contact_strains": [-0.0232, -0.0232], "area_A2": 108.87, "weight": 0.419, "values": {"electron_barrier_eV": 1.014, "hole_barrier_eV": 0.933, "work_function_of_slab_underside_eV": 5.617, "vacuum_level_change_on_adding_sheet_eV": -0.905, "rigid_work_of_separation_J_per_m2": 0.312, "spacing_between_outer_planes_A": 3.262}, "largest_force_eV_per_A": 0.037, "structure_from_learned_potential": {"cell_A": [[0.0, 11.212, 0.0], [-9.71, -5.606, 0.0], [0.0, 0.0, 29.672]], "symbols": ["Mo", "S", "Se", "Mo", "S", "Se", "Mo", "S", "Se", "Mo", "S", "Se", "Mo", "S", "Se", "Mo", "S", "Se", "Mo", "S", "Se", "Mo", "S", "Se", "Mo", "S", "Se", "Mo", "S", "Se", "Mo", "S", "Se", "Mo", "S", "Se", "S", "S", "S", "S", "S", "S", "S", "S", "S", "S", "S", "S", "S", "V", "V", "V", "V", "V", "V", "V", "V", "V", "V", "V", "V", "V", "S", "S", "S", "S", "S", "S", "S", "S", "S", "S", "S", "S", "S", "S", "S", "S", "S", "S", "S", "S", "S", "S", "S", "S", "S", "S", "V", "V", "V", "V", "V", "V", "V", "V", "V", "V", "V", "V", "V", "S", "S", "S", "S", "S", "S", "S", "S", "S", "S", "S", "S", "S"], "positions_A": [[-16.95, 1.193, 20.988], [-16.951, 3.068, 19.462], [-16.952, 3.061, 22.671], [-13.72, 1.19, 20.989], [-13.716, 3.059, 19.458], [-13.717, 3.058, 22.672], [-15.333, 3.995, 20.989], [-15.333, 5.861, 19.456], [-15.336, 5.863, 22.669], [-16.954, 6.797, 20.984], [-16.952, 8.665, 19.453], [-16.953, 8.664, 22.667], [-12.098, 3.99, 20.989], [-12.091, 5.856, 19.462], [-12.097, 5.859, 22.671], [-13.716, 6.791, 20.988], [-13.717, 8.656, 19.46], [-13.72, 8.662, 22.67], [-15.336, 9.597, 20.984], [-15.334, 11.47, 19.456], [-15.336, 11.466, 22.669], [-8.86, 3.992, 20.984], [-8.853, 5.866, 19.46], [-8.858, 5.86, 22.67], [-10.477, 6.793, 20.99], [-10.48, 8.665, 19.469], [-10.48, 8.665, 22.671], [-12.103, 9.598, 20.99], [-12.107, 11.465, 19.462], [-12.101, 11.467, 22.671], [-8.861, 9.603, 20.99], [-8.868, 11.473, 19.46], [-8.862, 11.472, 22.669], [-10.484, 12.403, 20.987], [-10.48, 14.271, 19.456], [-10.478, 14.271, 22.669], [-0.024, 0.018, 16.067], [-0.755, 3.035, 16.046], [-3.001, 0.894, 16.069], [-5.239, -1.279, 16.089], [-7.487, -3.444, 16.07], [-1.489, 6.051, 16.07], [-3.735, 3.91, 16.067], [-5.98, 1.747, 16.082], [-8.218, -0.428, 16.068], [-2.252, 9.076, 16.088], [-4.487, 6.916, 16.088], [-6.737, 4.762, 16.082], [-8.971, 2.598, 16.082], [-1.262, 1.305, 14.579], [-2.0, 4.337, 14.579], [-4.244, 2.183, 14.593], [-6.47, 0.015, 14.602], [-8.714, -2.147, 14.58], [-2.747, 7.348, 14.607], [-4.995, 5.2, 14.602], [-7.23, 3.033, 14.605], [-9.458, 0.872, 14.593], [-3.497, -0.848, 14.607], [-5.732, -3.006, 14.608], [-7.985, 6.045, 14.593], [-0.512, 9.491, 14.601], [-1.755, -0.425, 13.122], [-2.501, 2.607, 13.109], [-4.733, 0.448, 13.126], [-6.966, -1.71, 13.122], [-9.219, -3.872, 13.11], [-3.248, 5.631, 13.122], [-5.488, 3.473, 13.126], [-7.716, 1.309, 13.126], [-0.249, 4.761, 13.11], [-3.989, 8.64, 13.133], [-6.233, 6.487, 13.126], [-8.475, 4.321, 13.125], [-1.003, 7.774, 13.126], [0.0, 0.0, 9.953], [-0.747, 3.019, 9.953], [-2.988, 0.862, 9.953], [-5.228, -1.294, 9.953], [-7.469, -3.45, 9.953], [-1.494, 6.037, 9.953], [-3.735, 3.881, 9.953], [-5.975, 1.725, 9.953], [-8.216, -0.431, 9.953], [-2.241, 9.056, 9.953], [-4.482, 6.9, 9.953], [-6.722, 4.744, 9.953], [-8.963, 2.587, 9.953], [-1.245, 1.294, 8.479], [-1.992, 4.312, 8.479], [-4.233, 2.156, 8.479], [-6.473, 0.0, 8.479], [-8.714, -2.156, 8.479], [-2.739, 7.331, 8.479], [-4.98, 5.175, 8.479], [-7.22, 3.019, 8.479], [-9.461, 0.862, 8.479], [-3.486, -0.862, 8.479], [-5.726, -3.019, 8.479], [-7.967, 6.037, 8.479], [-0.498, 9.487, 8.479], [-1.743, -0.431, 7.0], [-2.49, 2.587, 7.0], [-4.73, 0.431, 7.0], [-6.971, -1.725, 7.0], [-9.212, -3.881, 7.0], [-3.237, 5.606, 7.0], [-5.477, 3.45, 7.0], [-7.718, 1.294, 7.0], [-0.249, 4.744, 7.0], [-3.984, 8.625, 7.0], [-6.224, 6.468, 7.0], [-8.465, 4.312, 7.0], [-0.996, 7.762, 7.0]]}, "structure_after_dft": {"cell_A": [[0.0, 11.212, 0.0], [-9.71, -5.606, 0.0], [0.0, 0.0, 29.672]], "symbols": ["Mo", "S", "Se", "Mo", "S", "Se", "Mo", "S", "Se", "Mo", "S", "Se", "Mo", "S", "Se", "Mo", "S", "Se", "Mo", "S", "Se", "Mo", "S", "Se", "Mo", "S", "Se", "Mo", "S", "Se", "Mo", "S", "Se", "Mo", "S", "Se", "S", "S", "S", "S", "S", "S", "S", "S", "S", "S", "S", "S", "S", "V", "V", "V", "V", "V", "V", "V", "V", "V", "V", "V", "V", "V", "S", "S", "S", "S", "S", "S", "S", "S", "S", "S", "S", "S", "S", "S", "S", "S", "S", "S", "S", "S", "S", "S", "S", "S", "S", "S", "V", "V", "V", "V", "V", "V", "V", "V", "V", "V", "V", "V", "V", "S", "S", "S", "S", "S", "S", "S", "S", "S", "S", "S", "S", "S"], "positions_A": [[-16.947, 1.196, 20.828], [-16.948, 3.072, 19.31], [-16.949, 3.064, 22.522], [-13.718, 1.192, 20.83], [-13.713, 3.06, 19.304], [-13.714, 3.06, 22.521], [-15.33, 3.998, 20.83], [-15.329, 5.861, 19.301], [-15.334, 5.866, 22.517], [-16.951, 6.799, 20.822], [-16.95, 8.666, 19.295], [-16.95, 8.666, 22.511], [-12.093, 3.991, 20.83], [-12.086, 5.855, 19.311], [-12.093, 5.86, 22.522], [-13.711, 6.792, 20.828], [-13.713, 8.655, 19.308], [-13.718, 8.663, 22.519], [-15.333, 9.6, 20.822], [-15.332, 11.472, 19.302], [-15.334, 11.467, 22.518], [-8.857, 3.995, 20.822], [-8.85, 5.87, 19.307], [-8.853, 5.861, 22.518], [-10.473, 6.795, 20.833], [-10.478, 8.667, 19.322], [-10.477, 8.667, 22.523], [-12.1, 9.599, 20.833], [-12.108, 11.466, 19.31], [-12.099, 11.47, 22.521], [-8.858, 9.606, 20.832], [-8.868, 11.474, 19.306], [-8.86, 11.475, 22.518], [-10.482, 12.404, 20.828], [-10.479, 14.272, 19.301], [-10.473, 14.272, 22.517], [-0.029, -0.011, 16.029], [-0.749, 3.021, 16.003], [-2.999, 0.88, 16.039], [-5.22, -1.291, 16.079], [-7.478, -3.459, 16.044], [-1.481, 6.04, 16.041], [-3.736, 3.915, 16.03], [-5.965, 1.74, 16.043], [-8.193, -0.443, 16.032], [-2.251, 9.05, 16.077], [-4.488, 6.914, 16.079], [-6.74, 4.756, 16.044], [-8.965, 2.574, 16.043], [-1.286, 1.289, 14.558], [-1.982, 4.349, 14.558], [-4.199, 2.219, 14.564], [-6.388, -0.008, 14.569], [-8.688, -2.182, 14.559], [-2.773, 7.322, 14.572], [-5.014, 5.262, 14.568], [-7.225, 3.027, 14.567], [-9.434, 0.803, 14.565], [-3.467, -0.882, 14.572], [-5.719, -2.984, 14.573], [-8.037, 6.048, 14.565], [-0.559, 9.422, 14.568], [-1.754, -0.444, 13.092], [-2.492, 2.605, 13.078], [-4.715, 0.444, 13.102], [-6.955, -1.72, 13.093], [-9.226, -3.884, 13.079], [-3.248, 5.623, 13.092], [-5.484, 3.477, 13.11], [-7.7, 1.29, 13.112], [-0.238, 4.74, 13.08], [-3.986, 8.628, 13.097], [-6.244, 6.485, 13.102], [-8.486, 4.304, 13.111], [-1.0, 7.744, 13.103], [0.0, 0.0, 10.126], [-0.747, 3.019, 10.126], [-2.988, 0.862, 10.126], [-5.228, -1.294, 10.126], [-7.469, -3.45, 10.126], [-1.494, 6.037, 10.126], [-3.735, 3.881, 10.126], [-5.975, 1.725, 10.126], [-8.216, -0.431, 10.126], [-2.241, 9.056, 10.126], [-4.482, 6.9, 10.126], [-6.722, 4.744, 10.126], [-8.963, 2.587, 10.126], [-1.245, 1.294, 8.659], [-1.992, 4.312, 8.659], [-4.233, 2.156, 8.659], [-6.473, 0.0, 8.659], [-8.714, -2.156, 8.659], [-2.739, 7.331, 8.659], [-4.98, 5.175, 8.659], [-7.22, 3.019, 8.659], [-9.461, 0.862, 8.659], [-3.486, -0.862, 8.659], [-5.726, -3.019, 8.659], [-7.967, 6.037, 8.659], [-0.498, 9.487, 8.659], [-1.743, -0.431, 7.176], [-2.49, 2.587, 7.176], [-4.73, 0.431, 7.176], [-6.971, -1.725, 7.176], [-9.212, -3.881, 7.176], [-3.237, 5.606, 7.176], [-5.477, 3.45, 7.176], [-7.718, 1.294, 7.176], [-0.249, 4.744, 7.176], [-3.984, 8.625, 7.176], [-6.224, 6.468, 7.176], [-8.465, 4.312, 7.176], [-0.996, 7.762, 7.176]]}}], "notes_on_the_results": {"notes": ["in the second cell, the contact's top layer has distorted, by up to 0.09 Å, as in a charge density wave that fits this cell or by the sheet's pull, while the slab's bottom was held flat, so the barriers and the step in the vacuum level include any change that this makes in the contact", "the sheet is polar, so its ionisation energy and affinity are those of the side that faces the contact; on the free sheet's far side the vacuum level differs from that side's by −0.74 eV, in r²SCAN"]}, "run_times": ["starting structure from the learned potential PET-MAD, 2 runs (9 to 114 atoms): 18 to 51 s each on 16 vCPUs (AMD EPYC).", "r²SCAN+rVV10 relaxation in our DFT code (9 atoms): 40 s on 16 vCPUs (AMD EPYC).", "r²SCAN+rVV10 single point in our DFT code (9 atoms): 35 s on 16 vCPUs (AMD EPYC).", "r²SCAN+rVV10 single points on the whole and its two parts in our DFT code (9 atoms): 27 s on 16 vCPUs (Intel Xeon).", "r²SCAN+rVV10 relaxation in our DFT code (114 atoms): 340 s on 60 vCPUs (AMD EPYC).", "r²SCAN+rVV10 single point in our DFT code (114 atoms): 368 s on 60 vCPUs (Intel Xeon).", "r²SCAN+rVV10 single points on the whole and its two parts in our DFT code (114 atoms): 152 s on 60 vCPUs (AMD EPYC)."]}